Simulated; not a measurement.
{"formula": "Ba2MgZn3In4", "space_group": "P-4m2", "property": "orbital make-up of the electronic states", "method": {"name": "r²SCAN, with Löwdin's projections of the states", "program": "our DFT code", "known_error": "In our tests on 61 crystals, our DFT code and VASP agreed within 0.05 eV on a centre and 1 point on a share nine times in ten, but another choice of orbitals often changes a share by 10 to 60% of itself, and typically moves a centre by 0.1 eV, or by 0.3 for an early metal's d and 0.7 for a metal's p."}, "notes": ["Our DFT code projects the states on free atoms' orbitals, made orthogonal by Löwdin's method, and our own script averages over energy, so counts and shares are approximate.", "A shell's centre is the mean energy of the middle 80% of its filled states, over all its element's atoms, and its marks are the means around their 10% and 90% points. Its count includes its share of the bonds, so a formally empty shell has one too.", "In our tests against measurement (in arXiv:1505.05245 and arXiv:2007.11150), r²SCAN put the d states of Zn and Cd 1.6 to 3.2 eV too high.", "Energies are from the Fermi level, and states are counted down to −17 eV. A shell may have gaps between its marks, so its centre is a mean and needn't be a level. Weight in a distant band can pull a mark far out, and the centre too.", "Densities of states are of both spins, and are converged to about 5%, except beside narrow peaks and in dips. Those at the Fermi level are averaged over about 0.1 eV, so beside a steep edge they take in its tail.", "The rest of the states lies in shells that aren't named, such as most elements' outer s, or in no orbital, as between the atoms. Most metals' empty p shells aren't projected on, so their neighbours' counts and shares take in part of that weight.", "The empty d shell of Ba is projected on for the shares, and not for the counts.", "The d shell of Ba is wide enough to take in part of the neighbours' states, so its weight at the Fermi level can be too high.", "These states are calculated without spin–orbit coupling, which would split Ba 5p and In 5p."], "values": {"filled_shells": {"Ba 5p": {"electrons_per_atom": 6.0, "centre_eV": -13.61, "lower_mark_eV": -13.7, "upper_mark_eV": -13.2}, "Zn 3d": {"electrons_per_atom": 10.0, "centre_eV": -7.26, "lower_mark_eV": -7.5, "upper_mark_eV": -7.0}, "In 5s": {"electrons_per_atom": 1.5, "centre_eV": -5.3, "lower_mark_eV": -7.8, "upper_mark_eV": -2.0}, "In 5p": {"electrons_per_atom": 3.0, "centre_eV": -1.93, "lower_mark_eV": -6.1, "upper_mark_eV": -0.3}}, "states_at_the_fermi_level_per_eV_per_atom": 0.41, "mean_states_per_eV_per_atom_in_ranges_from_the_fermi_level": {"−1.5 to 0 eV": 0.55, "−0.3 to 0 eV": 0.5, "0 to 0.3 eV": 0.39, "0 to 1.5 eV": 0.29}, "shares_at_the_fermi_level_percent": {"In 5p": 56, "Ba 5d": 27, "In 5s": 4, "Zn 3d": 1, "the rest": 11}, "states_at_the_fermi_level_per_eV_per_atom_of_its_element": {"Ba 5d": 0.56, "Zn 3d": 0.01, "In 5s": 0.045, "In 5p": 0.58}}, "structure": {"cell": {"a": 4.733, "c": 11.792}, "sites": [["Ba", "2g", 0, 0.5, 0.2534], ["Mg", "1a", 0, 0, 0], ["Zn", "1b", 0.5, 0.5, 0], ["Zn", "2g", 0, 0.5, 0.6328], ["In", "1c", 0.5, 0.5, 0.5], ["In", "1d", 0, 0, 0.5], ["In", "2g", 0, 0.5, 0.8644]], "relaxed_in": "r²SCAN", "starting_structure": "a calculated one from the Alexandria database"}, "ground_state": {"method": "r²SCAN", "program": "our DFT code", "energy_above_hull_meV_per_atom": 62, "magnetic_order": "none"}, "notes_on_the_results": {"notes": ["Within 1.5 eV of the Fermi level the density of states, per eV and atom and averaged over about 0.1 eV, is highest (0.79) at −0.75 eV. It stays above half of that from −1.18 to +0.13 eV. Within 1.5 eV of the Fermi level it is lowest (0.10) at +1.25 eV."]}, "run_times": {"this_property": ["Our DFT code, r²SCAN single point with density of states, 2 runs (10 atoms, 192 k-points, 1,176-point k-mesh for the density of states): 33 to 37 s each on 16 vCPUs (AMD EPYC).", "Of these, the runs added for the analysis of the shells (methods run: r²SCAN) used 9.9 vCPU-minutes.", "Of these, the runs added for the analysis of the Fermi level (methods run: r²SCAN) used 8.8 vCPU-minutes.", "A calculation may also rest on runs that weren't added for it."]}}